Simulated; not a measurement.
{"formula": "MoTe2", "space_group": "P6_3/mmc", "property": "a dopant's or impurity's charge states, levels and formation energy", "of": {"defect": "interstitial Ti"}, "series": ["Guests between the atoms in MoTe2 (P6_3/mmc)", "Ti between the atoms in different crystals"], "results": {"r²SCAN+rVV10": {"method": {"name": "r²SCAN+rVV10 supercell at one k-point, searched from several starting structures in PBEsol, with more supplied afterwards, corrected for its size, and set against HSE06's band edges, with the energies of the states that are stable or nearly so from a larger supercell of 114 atoms at four k-points", "program": "VASP 6.6.1 for the supercells and the alignment of the band edges, and our DFT code for the host's permittivities, gap in HSE06 and competing phases, with our own scripts for the search, the relaxations and the size correction", "known_error": "As it's run here, against 10 measured levels of interstitials (all in Si or Ge), this method was 0.08 eV off on average, or 7% of the gap (18% at worst), where guessing mid-gap is 27% off. Any that it didn't find in the gap (2) count as at its edge. That passed our mark. The tests of the method as it's run here weren't blind: the calculation, and our rules for which values count, were refined after results on those cases had been seen, though nothing was fitted to them. Formation energies were checked only for 8 interstitial 3d metals in Si, and were 0.43 eV (16%) from measured ones on average, and mostly too low.", "formation_energies": "They are VASP's, all lowered by 0.10 eV, which is our DFT code's difference from it on single points at a charge of 0, each with its own elements. That is because VASP's PAW files here are lighter."}, "values": {"host_band_gap_in_HSE06_eV": 1.19, "stable_charges": [2, 0, -1, -2], "further_charges_may_be_stable": true, "transition_levels": [{"charges": "+2/0", "above_valence_band_eV": 0.25, "below_conduction_band_eV": 0.94}, {"charges": "0/-1", "above_valence_band_eV": 1.06, "below_conduction_band_eV": 0.13}, {"charges": "-1/-2", "above_valence_band_eV": 1.11, "below_conduction_band_eV": 0.08}], "formation_energy_with_fermi_level_at_valence_band_top_eV": {"+4": 2.37, "+3": 1.98, "+2": 1.83, "+1": 2.12, "0": 2.33, "-1": 3.39, "-2": 4.5}, "formation_energy_with_fermi_level_in_mid_gap_eV": 2.33, "growth_for_these_energies": {"favours_the_defect": "most", "chemical_potentials_from_elements_at_0_K_eV": {"Ti": -1.79}, "in_equilibrium_with": ["solid Mo₃Te₄ from the Materials Project", "solid TiTe₂ from the Materials Project"]}, "unpaired_electrons": {"+2": 2, "0": 0, "-1": 1, "-2": 0}}, "bader_charges": {"method": "Bader's partition of r²SCAN+rVV10's density in our DFT code, on VASP's structures and spins, in units of e. They are usually much smaller than formal charges.", "by_the_cell's_charge": {"+2": {"guest": 1.26, "nearest_neighbours": [{"element": "Te", "count": 6, "mean_charge": -0.48, "in_the_perfect_crystal": -0.34}]}, "0": {"guest": 1.32, "nearest_neighbours": [{"element": "Mo", "count": 1, "mean_charge": 0.41, "in_the_perfect_crystal": 0.68}, {"element": "Te", "count": 2, "mean_charge": -0.51, "in_the_perfect_crystal": -0.34}]}, "−1": {"guest": 1.27, "nearest_neighbours": [{"element": "Mo", "count": 3, "mean_charge": 0.49, "in_the_perfect_crystal": 0.68}, {"element": "Te", "count": 6, "mean_charge": -0.47, "in_the_perfect_crystal": -0.34}]}, "−2": {"guest": 1.27, "nearest_neighbours": [{"element": "Mo", "count": 3, "mean_charge": 0.46, "in_the_perfect_crystal": 0.68}, {"element": "Te", "count": 6, "mean_charge": -0.5, "in_the_perfect_crystal": -0.34}]}}}, "second_code": {"method": "Our DFT code repeated the stable states in r²SCAN+rVV10 as single points on VASP's structures and spins, with its own PAW files and its own energies of the elements. It then searched each for a lower electronic state, with the spin free and the atoms held. The structures, the band edges, any change in a larger supercell and any hydrogen-like estimate are taken from the first calculation, so those aren't checked.", "levels_above_valence_band": {"(+2/0)": {"VASP_eV": 0.25, "dft_eV": 0.25, "difference_as_percent_of_the_gap": -0.2}, "(0/−1)": {"VASP_eV": 1.06, "dft_eV": 1.07, "difference_as_percent_of_the_gap": 0.4}, "(−1/−2)": {"VASP_eV": 1.11, "dft_eV": 1.12, "difference_as_percent_of_the_gap": 0.7}}, "formation_energy_from_the_elements_in_mid_gap": {"VASP_eV": 0.64, "dft_eV": 0.53, "difference_as_percent": -16.5}, "search_by_charge": {"+2": "It found no state more than 0.05 eV lower.", "0": "It found no state more than 0.05 eV lower.", "−1": "It found no state more than 0.05 eV lower.", "−2": "It found no state more than 0.05 eV lower."}}, "g0w0": {"method": "Our DFT code ran G₀W₀ from r²SCAN, without spin–orbit coupling, on the host's own cell, with a k-mesh of 5×5×2, and on the defect's closed shells, with the supercell's 54 sites and one k-point. A closed shell's quasiparticle gives the level with the atoms held, and our own code corrects that for the cell's size, taking its charge as a point. It also adds the change that treating the layers as dielectric slabs makes to r²SCAN+rVV10's level in that cell. VASP's energy of the relaxation that follows is added where an electron leaves, and subtracted where one arrives. A level that takes several electrons at once is the mean of its steps. These levels weren't converged in the cell's size or checked against measurements, and a d or f level can depend strongly on the functional from which G₀W₀ starts.", "host's_gap_eV": 1.09, "levels": {"(0/−1)": {"r²SCAN+rVV10's_level_as_percent_of_HSE06's_gap": 89, "G₀W₀'s_level_above_its_valence_band_eV": 0.97, "as_percent_of_its_gap": 89, "steps": [{"from_charge": 0, "to_charge": -1, "G₀W₀'s_level_with_the_atoms_held_eV": 1.03, "r²SCAN+rVV10's_relaxation_energy_eV": 0.06, "further_fall_to_the_orientation_as_found_eV": -0.05, "note": "That relaxation is to the final state as relaxed again from its copy nearest the initial structure. The further fall is probably an artefact of this supercell and its k-point. It enters the level as a relaxation does, since the larger supercell's change counts from the orientation as found.", "change_in_a_larger_supercell_eV": -0.05, "doubt": "The guest has a host atom's site at a charge of 0 but not at −1, so this relaxation energy includes that rearrangement."}]}, "(−1/−2)": {"r²SCAN+rVV10's_level_as_percent_of_HSE06's_gap": 94, "G₀W₀'s_level_above_its_valence_band_eV": 1.03, "as_percent_of_its_gap": 94, "steps": [{"from_charge": -2, "to_charge": -1, "G₀W₀'s_level_with_the_atoms_held_eV": 1.04, "r²SCAN+rVV10's_relaxation_energy_eV": 0.05, "change_in_a_larger_supercell_eV": -0.06}]}}}}, "HSE06": {"method": {"name": "HSE06 supercell at one k-point, with the atoms relaxed from where r²SCAN+rVV10 left them after a search in PBEsol, and from the structures that were supplied afterwards, and corrected for its size, with r²SCAN+rVV10's changes of energy in a larger supercell of 114 atoms at four k-points", "program": "Our DFT code, after the semilocal runs in VASP 6.6.1, with our own scripts for the search, the relaxations and the size correction", "known_error": "As it's run here, against 9 measured levels of interstitials (all in Si or Ge), this method was 0.13 eV off on average, or 12% of the gap (28% at worst), where guessing mid-gap is 26% off. Any that it didn't find in the gap (2) count as at its edge. That missed our pass mark, since it lacked over a fifth of the levels. It gave no value for 1 more. The tests of the method as it's run here weren't blind: the calculation, and our rules for which values count, were refined after results on those cases had been seen, though nothing was fitted to them."}, "values": {"host_band_gap_eV": 1.21, "stable_charges": [2, 0, -1, -2], "transition_levels": [{"charges": "+2/0", "above_valence_band_eV": 0.13, "below_conduction_band_eV": 1.08}, {"charges": "0/-1", "above_valence_band_eV": 0.88, "below_conduction_band_eV": 0.33}, {"charges": "-1/-2", "above_valence_band_eV": 0.99, "below_conduction_band_eV": 0.22}], "capture_of_a_carrier": {"check_of_the_relaxation_energy": {"method": "r²SCAN+rVV10 in VASP, on its own structures, corrected for each cell's size", "in_the_first_supercell_at_one_k_point_eV": 0.49, "in_114_atoms_with_four_k_points_eV": 0.44}, "charge_before": -1, "captures": "hole", "zero_phonon_line_eV": 0.88, "relaxation_energy_eV": 0.5, "mean_phonon_energy_meV": null, "huang_rhys_factor": null, "classical_barrier_to_nonradiative_capture_eV": null, "emission_peak_if_radiative_eV": null, "emission_width_at_300_K_eV": null}}}, "DD-RSH-CAM": {"method": {"name": "DD-RSH-CAM supercell at one k-point, with the atoms relaxed from where r²SCAN+rVV10 left them after a search in PBEsol, and from the structures that were supplied afterwards, and corrected for its size, with r²SCAN+rVV10's changes of energy in a larger supercell of 114 atoms at four k-points", "program": "Our DFT code, after the semilocal runs in VASP 6.6.1, with our own scripts for the search, the relaxations and the size correction", "known_error": "As it's run here, against 9 measured levels of interstitials (all in Si or Ge), this method was 0.23 eV off on average, or 20% of the gap (54% at worst), and mostly too high, where guessing mid-gap is 26% off. Any that it didn't find in the gap (2) count as at its edge. That missed our pass mark, since it lacked over a fifth of the levels. It gave no value for 1 more. The tests of the method as it's run here weren't blind: the calculation, and our rules for which values count, were refined after results on those cases had been seen, though nothing was fitted to them."}, "values": {"host_band_gap_eV": 1.14, "stable_charges": [2, 0, -1, -2], "transition_levels": [{"charges": "+2/0", "below_conduction_band_eV": 0.93}, {"charges": "0/-1", "above_valence_band_eV": 0.81, "below_conduction_band_eV": 0.33}, {"charges": "-1/-2", "above_valence_band_eV": 1.0, "below_conduction_band_eV": 0.14}]}}}, "formation_energy_from_the_elements_in_mid_gap": {"about": "The guest comes from its element at 0 K, and any atom that it replaces returns to its own, so no compound limits their chemical potentials. The Fermi level is in the middle of HSE06's gap, and each method has its own lowest charge there. The elements have r²SCAN's structures and magnetic orders in each method, but for weak moments and moves worth under 0.05 eV, and any change that r²SCAN found in a larger supercell is added in each. Unless it's noted otherwise, the r²SCAN and rev-vdW-DF2 values are VASP's, shifted by our DFT code's difference from it on single points in r²SCAN. The HSE06 value comes from the same code and supercells as its levels, with no dispersion forces. The rev-vdW-DF2 value comes from single points in VASP on r²SCAN's structures and spins, at each charge within 0.5 eV of the lowest in r²SCAN. HSE06's and rev-vdW-DF2's formation energies haven't been checked against measurements. HSE06's value rests on elemental Ti, and a hybrid is poorly suited to a metal with partly filled d bands.", "r²SCAN+rVV10": {"program": "VASP, shifted towards our DFT code", "charge": 0, "energy_eV": 0.53}, "HSE06": {"program": "our DFT code", "charge": 0, "energy_eV": 0.18, "by_charge_with_fermi_level_at_valence_band_top_eV": {"+2": -0.09, "0": 0.18, "−1": 1.05, "−2": 2.04}}, "rev-vdW-DF2": {"program": "VASP, shifted towards our DFT code", "charge": 0, "energy_eV": 0.52}, "agreement": {"on_the_sign": "they agree", "spread_eV": 0.35, "spread_as_percent_of_the_mean_size": 85}}, "explaining_quantities": {"about": "These are for the first supercell, and the charges that came out stable, except those whose energy is only an estimate. Each functional relaxes from the last one's structure, and stops once it's predicted to gain under 8 meV more (16 in r²SCAN, after its first step), so distances may be a few hundredths of an Å off its own minimum, or still the last one's. One k-point can split bonds that should be equal, by as much as 6% for a soft centre in a narrow gap, and so a splitting of that size doesn't show a real distortion. A guest's move off its site may be false too. Orbitals are Kohn–Sham ones at the supercell's one k-point, which misses the band edges, and count from that functional's own valence-band top with no correction for the cell's charge, so they aren't transition levels. The nearest atoms needn't all be bonded.", "host_band_edges_on_r²SCAN+rVV10's_structure_with_the_mean_potentials_aligned": {"r²SCAN+rVV10": {"valence_band_top_eV": 0.0, "conduction_band_bottom_eV": 0.86}, "HSE06": {"valence_band_top_eV": -0.25, "conduction_band_bottom_eV": 0.94}}, "host_static_permittivity_in_r²SCAN_principal_values": [8.9, 20.4, 20.4], "r²SCAN+rVV10": {"moments_and_shares": "within VASP's atomic spheres", "by_charge": {"+2": {"nearest_atoms_Å": {"Te": [2.77, 2.78, 2.78, 2.78, 2.78, 2.78]}, "largest_move_of_a_host_atom_Å": 0.1, "the_cell's_moment_μB": 2, "moment_on_the_guest_μB": 1.5, "highest_filled_orbital": {"eV": 0.02, "percent_on_the_guest": 64}, "lowest_empty_orbital": {"eV": 0.87, "percent_on_the_guest": 51}}, "0": {"no_atom_moved_in_this_functional": true, "nearest_atoms_Å": {"Mo": [2.43], "Te": [2.59, 2.59, 2.97, 2.97, 2.97, 2.98]}, "largest_move_of_a_host_atom_Å": 1.97, "the_cell's_moment_μB": 0, "highest_filled_orbital": {"eV": 0.07, "percent_on_the_guest": 16}, "lowest_empty_orbital": {"eV": 0.83, "percent_on_the_guest": 5}}, "-1": {"nearest_atoms_Å": {"Mo": [2.6, 2.67, 2.82], "Te": [2.65, 2.66, 2.78, 2.78, 2.98, 2.98]}, "largest_move_of_a_host_atom_Å": 1.66, "the_cell's_moment_μB": 1, "moment_on_the_guest_μB": 0.14, "highest_filled_orbital": {"eV": 0.43, "percent_on_the_guest": 13}, "lowest_empty_orbital": {"eV": 0.91, "percent_on_the_guest": 10}}, "-2": {"nearest_atoms_Å": {"Mo": [2.8], "Te": [2.67, 2.67, 2.75, 2.76, 2.97, 2.98]}, "largest_move_of_a_host_atom_Å": 1.68, "the_cell's_moment_μB": 0, "highest_filled_orbital": {"eV": 0.86, "percent_on_the_guest": 11}, "lowest_empty_orbital": {"eV": 1.14, "percent_on_the_guest": 0}}}}, "HSE06": {"moments_and_shares": "Hirshfeld's and Voronoi's, in our DFT code", "by_charge": {"+2": {"nearest_atoms_Å": {"Te": [2.79, 2.79, 2.8, 2.8, 2.8, 2.8]}, "largest_move_of_a_host_atom_Å": 0.11, "the_cell's_moment_μB": 2, "moment_on_the_guest_μB": 1.65, "highest_filled_orbital": {"eV": -0.08, "percent_on_the_guest": 0}, "lowest_empty_orbital": {"eV": 1.36, "percent_on_the_guest": 9}}, "0": {"nearest_atoms_Å": {"Mo": [2.43], "Te": [2.58, 2.58, 2.96, 2.96, 2.96, 2.97]}, "largest_move_of_a_host_atom_Å": 1.96, "the_cell's_moment_μB": 0, "highest_filled_orbital": {"eV": -0.05, "percent_on_the_guest": 7}, "lowest_empty_orbital": {"eV": 1.16, "percent_on_the_guest": 6}}, "-1": {"nearest_atoms_Å": {"Mo": [2.59, 2.66, 2.83], "Te": [2.77, 2.77, 2.96, 2.96]}, "largest_move_of_a_host_atom_Å": 1.68, "the_cell's_moment_μB": 1, "moment_on_the_guest_μB": 0.08, "highest_filled_orbital": {"eV": 0.35, "percent_on_the_guest": 10}, "lowest_empty_orbital": {"eV": 1.27, "percent_on_the_guest": 11}}, "-2": {"nearest_atoms_Å": {"Mo": [2.81], "Te": [2.65, 2.65, 2.74, 2.75, 2.96, 2.96]}, "largest_move_of_a_host_atom_Å": 1.69, "the_cell's_moment_μB": 0, "highest_filled_orbital": {"eV": 0.84, "percent_on_the_guest": 11}, "lowest_empty_orbital": {"eV": 1.48, "percent_on_the_guest": 0}}}}, "DD-RSH-CAM": {"moments_and_shares": "Hirshfeld's and Voronoi's, in our DFT code", "by_charge": {"+2": {"nearest_atoms_Å": {"Te": [2.8, 2.8, 2.8, 2.8, 2.81, 2.81]}, "largest_move_of_a_host_atom_Å": 0.12, "the_cell's_moment_μB": 2, "moment_on_the_guest_μB": 1.67, "highest_filled_orbital": {"eV": -0.05, "percent_on_the_guest": 0}, "lowest_empty_orbital": {"eV": 1.31, "percent_on_the_guest": 6}}, "0": {"nearest_atoms_Å": {"Mo": [2.43], "Te": [2.59, 2.59, 2.96, 2.97, 2.96, 2.97]}, "largest_move_of_a_host_atom_Å": 1.97, "the_cell's_moment_μB": 0, "highest_filled_orbital": {"eV": -0.01, "percent_on_the_guest": 7}, "lowest_empty_orbital": {"eV": 1.1, "percent_on_the_guest": 5}}, "-1": {"nearest_atoms_Å": {"Mo": [2.6, 2.67, 2.83], "Te": [2.65, 2.77, 2.77, 2.97, 2.97]}, "largest_move_of_a_host_atom_Å": 1.68, "the_cell's_moment_μB": 1, "moment_on_the_guest_μB": 0.03, "highest_filled_orbital": {"eV": 0.37, "percent_on_the_guest": 9}, "lowest_empty_orbital": {"eV": 1.2, "percent_on_the_guest": 11}}, "-2": {"nearest_atoms_Å": {"Mo": [2.81], "Te": [2.66, 2.66, 2.75, 2.75, 2.97, 2.97]}, "largest_move_of_a_host_atom_Å": 1.69, "the_cell's_moment_μB": 0, "highest_filled_orbital": {"eV": 0.82, "percent_on_the_guest": 10}, "lowest_empty_orbital": {"eV": 1.44, "percent_on_the_guest": 0}}}}}, "structure": {"host": {"relaxed_in": "r²SCAN+rVV10", "relaxed_by": "our DFT code", "cell": {"a": 3.542, "c": 14.181}, "sites": [["Mo", "2c", "1/3", "2/3", 0.25], ["Te", "4f", "1/3", "2/3", 0.6235]], "starting_structure": "a measured one from the Crystallography Open Database"}, "defect_in_r²SCAN+rVV10": {"supercell_vectors_Å": [[10.627, 0.0, 0.0], [5.313, 9.203, 0.0], [0.0, 0.0, 14.181]], "the_16_nearest_atoms_from_the_guest_by_charge_Å": {"+2": [["Te", 0.0, -2.07, 1.85], ["Te", 0.0, 2.07, -1.85], ["Te", -1.8, 1.04, 1.84], ["Te", 1.8, -1.04, -1.85], ["Te", 1.8, 1.04, 1.85], ["Te", -1.8, -1.04, -1.85], ["Mo", 0.0, 2.07, 3.61], ["Mo", -1.79, -1.03, 3.61], ["Mo", 1.79, -1.04, 3.61], ["Mo", 1.79, 1.03, -3.61], ["Mo", 0.0, -2.07, -3.61], ["Mo", -1.79, 1.04, -3.62], ["Te", -3.54, -2.04, 1.79], ["Te", 3.54, 2.04, -1.79], ["Te", 3.55, -2.04, 1.79], ["Te", -3.55, 2.04, -1.79]], "0": [["Mo", 2.11, 1.21, 0.0], ["Te", -1.44, -0.83, -1.99], ["Te", -1.44, -0.83, 1.99], ["Te", 2.22, -0.85, 1.79], ["Te", 2.22, -0.85, -1.79], ["Te", 0.38, 2.35, 1.78], ["Te", 0.38, 2.35, -1.79], ["Mo", -1.4, -2.82, 0.0], ["Mo", -3.14, 0.18, 0.0], ["Mo", 2.19, -2.89, 0.0], ["Mo", -1.4, 3.35, 0.0], ["Te", -3.13, 2.27, 1.77], ["Te", -3.13, 2.27, -1.78], ["Te", 0.4, -3.85, -1.78], ["Te", 0.4, -3.86, 1.78], ["Mo", 2.15, 3.7, 0.0]], "-1": [["Mo", 2.05, 1.6, 0.0], ["Te", 1.8, -0.52, -1.88], ["Te", 1.8, -0.52, 1.89], ["Mo", -2.13, 1.62, 0.0], ["Te", -2.01, -0.42, -1.87], ["Te", -2.01, -0.42, 1.88], ["Mo", -1.55, -2.35, 0.0], ["Te", -0.05, 2.46, -1.67], ["Te", -0.05, 2.46, 1.67], ["Mo", 3.56, -1.55, 0.01], ["Te", 0.04, -3.59, -1.76], ["Te", 0.04, -3.59, 1.77], ["Mo", -3.88, -1.28, 0.01], ["Mo", -0.03, 4.61, 0.0], ["Te", 3.54, 2.53, -1.98], ["Te", 3.53, 2.53, 1.99]], "-2": [["Mo", -2.08, 1.62, 0.01], ["Mo", 2.09, 1.61, 0.01], ["Te", 1.83, -0.53, -1.86], ["Te", 1.83, -0.53, 1.87], ["Te", -1.98, -0.41, -1.86], ["Te", -1.98, -0.41, 1.88], ["Mo", -1.53, -2.35, 0.01], ["Te", -0.01, 2.46, -1.67], ["Te", -0.01, 2.46, 1.68], ["Mo", 3.61, -1.57, 0.01], ["Te", 0.1, -3.55, -1.73], ["Te", 0.1, -3.55, 1.76], ["Mo", -3.86, -1.29, 0.01], ["Mo", 0.02, 4.61, 0.01], ["Te", 3.58, 2.53, -1.98], ["Te", 3.57, 2.53, 2.0]]}}}, "notes": {"on all the methods": ["Charges from +4 to −2 were calculated, in a supercell of 54 atoms whose images lie 10.6 Å apart. There, at one mean-value k-point, away from Γ, VASP relaxed 115 defect structures with PBEsol, and then, with r²SCAN+rVV10, the best at each charge that the defect held. A relaxation stops, often at its first step in the second functional, once it is predicted to gain under 4 meV more in the first or 8 meV in the second (16 after its first step), and that gain is counted. One that runs out of steps may have up to 50 meV left. The size correction (after Kumagai and Oba) uses a static permittivity of 9 to 20 by axis. That correction takes the crystal as uniform, and served for the search's comparisons of sites, structures and spins in PBEsol and r²SCAN+rVV10, and for relaxation energies. For the formation energies and levels it was then replaced, in each functional and supercell, by a like correction for a Gaussian charge in a stack of dielectric slabs, one for each layer, with 0.5 Å of vacuum between them and the same overall permittivities. That includes a dipole across the nearest gap between layers, whose size was matched to the far atoms' potentials. None of the tests against measurements used the slabs. Of the structures in PBEsol, 76 began from random places, at charges of +4, +3, +2, +1, 0, −1 and −2, and 15 of these came to no usable end. Where PBEsol left other forms near the best there, the lowest few were relaxed in r²SCAN+rVV10 too. Last, nine in PBEsol began from the best structure of a nearby charge. That stage, with its finds carried to nearby charges, lowered the first supercell's own state by 0.15 eV at −1 and 0.42 eV at −2. Since the first supercell's size can decide between close structures, one more of them, at a charge of +3, was relaxed in r²SCAN+rVV10 in a larger one too. No clearly lower state came of that. After all that, two more structures were supplied, since other runs of ours suggested a lower state or a further stable charge. At +1 and 0 there were two that we had reached by relaxations, at this charge or others, from a starting structure with the guest in a host atom's place and that atom beside it. Each was relaxed in r²SCAN+rVV10 in the first supercell and, if it was sound there, in the larger one, which decides. That lowered r²SCAN+rVV10's own state by 0.45 eV at +1 and 0.11 eV at 0. Each form that we had reached so was also tried in PBEsol at any nearby charge where it seemed promising, and only the best were supplied.", "But for what was supplied, only its likeliest places and some random ones were calculated, so a lower one may have been missed.", "A guest that takes a host atom's site, and leaves that atom between the others, can count as this defect too, but the search often misses such forms. The values aren't compared with those of the two as separate defects, which may cost less.", "At a charge of 0 it has in effect taken one Mo's site in the first supercell, so the atom without a site is the host's.", "Only the nearest neighbours are listed, so longer bonds may be left out.", "Every value leaves out spin–orbit coupling, which in r²SCAN+rVV10 hardly changes the host's gap.", "The host was relaxed with its symmetry kept. On a coarser k-mesh that both codes took, VASP's gap with the supercell's PAW files differs from our DFT code's in HSE06 by −0.004 eV (−0.3%), and in DD-RSH-CAM by +0.008 eV (+0.7%).", "DD-RSH-CAM's share of exact exchange comes from the electronic permittivity in r²SCAN, and wasn't made self-consistent. Fitted to the screening in the random-phase approximation on r²SCAN's bands, its inverse range is 1.32 Å⁻¹.", "The search can still miss a lower structure. In 91 settled defects of a random sample, twelve further random starting structures at each charge that they held lowered the least energy at some Fermi level by over 0.1 eV in 11, in r²SCAN's first supercell. The median of those falls was 0.4 eV (17% of the gap), and the largest 1.9 eV. Counting unstable charges too, 27 of 424 states fell by over 0.1 eV. This record's values include no such further random structures.", "At a charge of −1 and −2, the stage with random starts replaced the search's earlier state, for a gain of under 0.5 eV. That earlier state didn't go on to any larger supercell or hybrid, where it could be the lower. ", "To scale any error here, 0.1 eV is 8.4% of this crystal's gap in HSE06. The tests and other runs of ours that the methods' notes cite mostly used earlier builds of the programs."], "on r²SCAN+rVV10": ["Aligned by the mean electrostatic potential, HSE06's valence-band top lies 0.25 eV below r²SCAN+rVV10's, and its conduction-band bottom 0.08 eV above r²SCAN+rVV10's, whose gap is 0.86 eV with the supercell's settings. Unless it is said below, a deep level stays put while those edges move, so its depth changes by that edge's shift.", "With r²SCAN+rVV10, VASP also relaxed the states that are stable or nearly so in a larger supercell, of 114 atoms whose images lie 15.4 Å apart, and corrected them likewise. That changed their energies by −0.16 eV at +4, −0.04 eV at +3, −0.06 eV at +2, −0.31 eV at +1, −0.38 eV at 0, −0.43 eV at −1 and −0.49 eV at −2. In that cell they and the perfect crystal were last relaxed with four k-points in place of one, which by itself changed their energies by up to 0.02 eV. The results include those changes, while the structures and the relaxation that follows a capture are the first cell's. Any other charge takes the change of the nearest one that was repeated. Counting from the valence-band top, the first cell alone gave (+2/0) at 0.41 eV; (0/−1) at 1.11 eV; (−1/−2) at 1.17 eV. A still larger cell might move (+2/0) and the formation energy by up to as much again, either way.", "The level (+2/0) takes more than one electron at once, but there the charge +1 lies 0.04 eV higher, so near that a negative U isn't shown.", "At a charge of +2, with two unpaired electrons and 64% of the atoms' spin on one Ti, it has 6 Te at 2.78 Å. At a charge of 0, it has 1 Mo at 2.43 Å and 2 Te at 2.59 Å, and one Mo atom has moved 2.0 Å away from it. At a charge of −1, with one unpaired electron and 41% of the atoms' spin on one Mo, it has 3 Mo at 2.60 to 2.82 Å and 6 Te at 2.65 to 2.98 Å, and one Mo atom has moved 1.7 Å away from it.", "From its element at 0 K, whatever else that would form, it costs 1.79 eV less.", "At a charge of +2 the defect can capture an electron from the conduction-band bottom, which frees 0.90 eV. Its luminescence isn't settled, since too much of its relaxation depends on how the final state lies in the supercell. The atoms then rearrange, by 34.3 amu^½ Å in mass-weighted distance. An atom moves by 1.5 Å or more, even to the nearest copy of the final structure. Any error in HSE06's gap passes into these energies. So this capture's relaxation may include a step from one well to another, which one pair of parabolas doesn't describe, and no phonon energy, Huang–Rhys factor, barrier or width is given. The two charges' structures weren't found in matching places and orientations, and copies that are alike in the crystal can differ in energy in this supercell at its one k-point. So the final state was relaxed again from its copy nearest the initial structure, and ended 0.11 eV higher. This capture is at the level (+2/+1), 0.29 eV above the valence-band top and 0.90 eV below the conduction-band bottom. That isn't among the levels above, since the state at a charge of +1 misses being stable by 0.04 eV where it comes nearest. In that state, with one unpaired electron and 71% of the atoms' spin on one Ti and two Mo, it has 1 Mo at 2.44 Å and 2 Te at 2.58 Å, and one Mo atom has moved 1.9 Å away from it. The guest has a host atom's site at a charge of +1 but not at +2, so the zero-phonon line and any relaxation energy include that rearrangement, which a capture may not bring about.", "Each layer's mean position in its plane was held, since in a supercell one defect can make whole layers slide, as it couldn't in a large crystal. Where Ti has a partly filled d or f shell, its levels are less sure, since r²SCAN misplaces such a shell. That near the valence-band top, and at so high a charge, (+2/0) may not lie in the gap at all, given the error of the correction for the cell's size. That near the conduction-band bottom, and at so high a charge, (−1/−2) may not lie in the gap at all, given the error of the correction for the cell's size.", "At a charge of +4 and +3, where it isn't stable, the last carriers may be the band's own, which only so small a cell holds near the defect. The size correction reaches 1.8 eV in the first supercell, so the energy at a charge of +4 is less sure. The level (+2/0) lies inside r²SCAN's own valence band, and would leave the gap if it moved with that edge to HSE06's. The level (−1/−2) lies inside r²SCAN's own conduction band, and would leave the gap if it moved with that edge to HSE06's. The charge −1 is stable by only 0.02 eV, which is within this method's error, so it may not be stable at all.", "The chemical potentials rest on energies at 0 K in r²SCAN+rVV10, by our DFT code, of the elements, the host and any competing phases, each relaxed within its symmetry and searched for lower magnetic states in small cells. Those phases were picked from lists of known and predicted crystals by earlier calculations and learned potentials' estimates, so one may have been missed. Unmeasured cells that seem to be only the host with a little of the guest weren't counted."], "on HSE06": ["Our DFT code then relaxed the perfect cell and ten of the defect's structures in HSE06, on the same lattice but without dispersion forces. The perfect cell's atoms moved by up to 0.02 Å, which gained 0.13 eV, and the defect's structures were given the same moves beforehand. The valence-band top and the gap of 1.21 eV are HSE06's by our DFT code for the crystal's own cell, whose atoms were relaxed likewise, but on a k-mesh and with its symmetry kept. That widened the gap by 0.02 eV.", "At each structure's end our DFT code searched for a lower electronic state, with the net spin free. The atoms were held in that search, so it can miss a state that is lower only once they have moved. At a charge of +4 it found a state 0.43 eV lower, with a net moment of 2.0 μB, which isn't counted, since a carrier is in a band or a wide orbital there, which gains too much by exchange with itself in so small a cell.", "Last, this hybrid relaxed the defect straight from each supplied structure. At +1 and 0 that gave the state that counts, whose gain on relaxing is from there.", "With r²SCAN+rVV10, VASP also relaxed the states that are stable or nearly so in a larger supercell, of 114 atoms whose images lie 15.4 Å apart, and corrected them likewise. That changed their energies by −0.16 eV at +4, −0.04 eV at +3, −0.06 eV at +2, −0.31 eV at +1, −0.38 eV at 0, −0.43 eV at −1 and −0.49 eV at −2. In that cell they and the perfect crystal were last relaxed with four k-points in place of one, which by itself changed their energies by up to 0.02 eV. HSE06 wasn't run in that cell, and its energies at those charges are given the same changes. A still larger cell might move a level by up to as much again, either way. Any other charge takes the change of the nearest one that was repeated.", "As the Fermi level rises through the gap, the defect's charge goes from +2 to 0, then −1, then −2. (+2/0) lies 0.13 eV above the valence-band top and 1.08 eV below the conduction-band bottom. It takes more than one electron at once (negative U), and there the charge +1 lies 0.12 eV higher. (0/−1) lies 0.88 eV above the valence-band top and 0.33 eV below the conduction-band bottom. (−1/−2) lies 0.99 eV above the valence-band top and 0.22 eV below the conduction-band bottom.", "Counting from the valence-band top, the study from r²SCAN+rVV10's energies, in HSE06's gap of 1.19 eV on r²SCAN's structure, has (+2/0) at 0.25 eV; (0/−1) at 1.06 eV; (−1/−2) at 1.11 eV.", "At a charge of +2, with two unpaired electrons and 65% of the atoms' spin on one Ti, it has 6 Te at 2.80 Å. At a charge of 0, it has 1 Mo at 2.43 Å and 6 Te at 2.58 to 2.97 Å, and one Mo atom has moved 2.0 Å away from it.", "The defect's own relaxation in HSE06 gained 0.02 eV at +4, 0.01 eV at +3, 0.01 eV at +2, 0.01 eV at +1, 0.01 eV at 0, 0.02 eV at −1 and 0.01 eV at −2.", "At a charge of −1 the defect can capture a hole from the valence-band top, which frees 0.88 eV. The atoms then move, by 12.5 amu^½ Å in mass-weighted distance, and give 0.50 eV to phonons, so the emission peaks at 0.38 eV. Any error in HSE06's gap passes into these energies. So this capture's relaxation may include a step from one well to another, which one pair of parabolas doesn't describe, and no phonon energy, Huang–Rhys factor, barrier or width is given. This isn't the light of a transition within Ti's own d or f shells, which wasn't calculated. By these energies so much of what the capture frees goes to phonons that it would hardly give light, so its peak is only for information. This hybrid's light, as it's calculated here, wasn't checked against measurement. The guest has a host atom's site at a charge of 0 but not at −1, so the zero-phonon line and any relaxation energy include that rearrangement, which a capture may not bring about.", "Each layer's mean position in its plane was held, since in a supercell one defect can make whole layers slide, as it couldn't in a large crystal. Where Ti has a partly filled d or f shell, its levels are less sure, since its starting structures and spins come mostly from semilocal functionals, and a hybrid too can misplace such a shell. That near the valence-band top, and at so high a charge, (+2/0) may not lie in the gap at all, given the error of the correction for the cell's size. That near the conduction-band bottom, and at so high a charge, (−1/−2) may not lie in the gap at all, given the error of the correction for the cell's size.", "The charge −1 is stable by only 0.05 eV, which is within this method's error, so it may not be stable at all."], "on DD-RSH-CAM": ["Our DFT code then relaxed the perfect cell and ten of the defect's structures in DD-RSH-CAM, on the same lattice but without dispersion forces. The perfect cell's atoms moved by up to 0.02 Å, which gained 0.09 eV, and the defect's structures were given the same moves beforehand. The valence-band top and the gap of 1.14 eV are DD-RSH-CAM's by our DFT code for the crystal's own cell, whose atoms were relaxed likewise, but on a k-mesh and with its symmetry kept. That widened the gap by 0.01 eV. DD-RSH-CAM's share of exact exchange falls from 100% at short range to 6% at long range, which is the inverse of the crystal's electronic permittivity, and is half way between at 0.4 Å. Where a band edge is made of d levels whose shell isn't full, DD-RSH-CAM's gap can be far too wide: by 1 to 3 eV in the monoxides from MnO to NiO (Liu et al., 2020, J. Phys.: Condens. Matter 32, 015502). In our tests it is 0.7 eV too wide in TiO₂, whose shell is empty, and in LiCoO₂, whose cobalt has no moment, it is 6.5 eV where HSE06 gives 4.2.", "At each structure's end our DFT code searched for a lower electronic state, with the net spin free. The atoms were held in that search, so it can miss a state that is lower only once they have moved. At a charge of +4 it found a state 0.54 eV lower, with a net moment of 2.0 μB, which isn't counted, since a carrier is in a band or a wide orbital there, which gains too much by exchange with itself in so small a cell.", "Last, this hybrid relaxed the defect straight from each supplied structure. At +1 and 0 that gave the state that counts, whose gain on relaxing is from there.", "With r²SCAN+rVV10, VASP also relaxed the states that are stable or nearly so in a larger supercell, of 114 atoms whose images lie 15.4 Å apart, and corrected them likewise. That changed their energies by −0.16 eV at +4, −0.04 eV at +3, −0.06 eV at +2, −0.31 eV at +1, −0.38 eV at 0, −0.43 eV at −1 and −0.49 eV at −2. In that cell they and the perfect crystal were last relaxed with four k-points in place of one, which by itself changed their energies by up to 0.02 eV. DD-RSH-CAM wasn't run in that cell, and its energies at those charges are given the same changes. A still larger cell might move a level by up to as much again, either way. Any other charge takes the change of the nearest one that was repeated.", "As the Fermi level rises through the gap, the defect's charge goes from +2 to 0, then −1, then −2. (+2/0) lies 0.21 eV above the valence-band top and 0.93 eV below the conduction-band bottom. It takes more than one electron at once (negative U), and there the charge +1 lies 0.17 eV higher. (0/−1) lies 0.81 eV above the valence-band top and 0.33 eV below the conduction-band bottom. (−1/−2) lies 1.00 eV above the valence-band top and 0.14 eV below the conduction-band bottom.", "Counting from the valence-band top, the study from r²SCAN+rVV10's energies, in HSE06's gap of 1.2 eV, has (+2/0) at 0.25 eV; (0/−1) at 1.06 eV; (−1/−2) at 1.11 eV. That puts (+2/0) 0.94 eV, (0/−1) 0.13 eV and (−1/−2) 0.08 eV below HSE06's conduction-band bottom.", "At a charge of +2, with two unpaired electrons and 61% of the atoms' spin on one Ti, it has 6 Te at 2.80 Å. At a charge of 0, it has 1 Mo at 2.43 Å and 6 Te at 2.59 to 2.97 Å, and one Mo atom has moved 2.0 Å away from it.", "The defect's own relaxation in DD-RSH-CAM gained 0.01 eV at +4, 0.01 eV at +3, 0.01 eV at +2, 0.01 eV at +1, 0.01 eV at 0, 0.02 eV at −1 and 0.01 eV at −2.", "The following capture's numbers are only for information, and aren't settled, since one of its two states isn't counted as stable. At a charge of +2 the defect can capture an electron from the conduction-band bottom, which frees 0.76 eV. Its luminescence isn't settled, since too much of its relaxation depends on how the final state lies in the supercell, so these numbers are only for information. The atoms then rearrange, by 34.5 amu^½ Å in mass-weighted distance, and give 0.21 eV to phonons, so the emission peaks at 0.55 eV. An atom moves by 1.5 Å or more, even to the nearest copy of the final structure. Any error in DD-RSH-CAM's gap passes into these energies. So this capture's relaxation may include a step from one well to another, which one pair of parabolas doesn't describe, and no phonon energy, Huang–Rhys factor, barrier or width is given. The two charges' structures weren't found in matching places and orientations, and copies that are alike in the crystal can differ in energy in this supercell at its one k-point. So the final state was relaxed again from its copy nearest the initial structure, and ended 0.13 eV higher. The relaxation above is to the state as first found, and is unsure by at least that difference, which is 62% of it. This capture is at the level (+2/+1), 0.38 eV above the valence-band top and 0.76 eV below the conduction-band bottom. That isn't among the levels above, since the state at a charge of +1 misses being stable by 0.17 eV where it comes nearest. In that state, with one unpaired electron and 46% of the atoms' spin on one Mo and one Ti, it has 1 Mo at 2.45 Å and 2 Te at 2.57 Å, and one Mo atom has moved 1.9 Å away from it. The guest has a host atom's site at a charge of +1 but not at +2, so the zero-phonon line and any relaxation energy include that rearrangement, which a capture may not bring about.", "Each layer's mean position in its plane was held, since in a supercell one defect can make whole layers slide, as it couldn't in a large crystal. Where Ti has a partly filled d or f shell, its levels are less sure, since its starting structures and spins come mostly from semilocal functionals, and a hybrid too can misplace such a shell. That near the valence-band top, and at so high a charge, (+2/0) may not lie in the gap at all, given the error of the correction for the cell's size. That near the conduction-band bottom, and at so high a charge, (−1/−2) may not lie in the gap at all, given the error of the correction for the cell's size.", "The charge −1 is stable by only 0.09 eV, which is within this method's error, so it may not be stable at all."]}, "run_times": ["HSE06 single point, with a search for lower states, in our DFT code, 2 runs (54 to 55 atoms): 632 to 724 s each on 8 vCPUs (Intel Xeon).", "HSE06 relaxation, with a search for lower states, in our DFT code, 9 runs (54 to 55 atoms): 332 to 3,967 s each on 8 vCPUs (AMD EPYC, Intel Xeon).", "HSE06 band edges of the host in our DFT code, 2 runs (6 atoms): 9 to 10 s each on 16 vCPUs (Intel Xeon).", "HSE06 relaxation of the host's own cell in our DFT code (6 atoms): 12 s on 8 vCPUs (AMD EPYC).", "DD-RSH-CAM single point, with a search for lower states, in our DFT code (54 atoms): 1,461 s on 8 vCPUs (Intel Xeon).", "DD-RSH-CAM relaxation, with a search for lower states, in our DFT code, 9 runs (54 to 55 atoms): 308 to 16,415 s each on 8 vCPUs (AMD EPYC, Intel Xeon).", "DD-RSH-CAM band edges of the host in our DFT code, 2 runs (6 atoms): 14 to 15 s each on 16 vCPUs (Intel Xeon).", "DD-RSH-CAM relaxation of the host's own cell in our DFT code (6 atoms): 12 s on 8 vCPUs (AMD EPYC).", "HSE06 relaxation, with a search for lower states, in our DFT code, 3 runs (55 atoms): 25 to 29 s each on one H100.", "DD-RSH-CAM relaxation, with a search for lower states, in our DFT code, 3 runs (55 atoms): 34 to 74 s each on one H100.", "DD-RSH-CAM single point, with a search for lower states, in our DFT code (55 atoms): 57 s on one H100.", "HSE06 single point of a reference in our DFT code (2 atoms): 21 s on 8 vCPUs (AMD EPYC).", "r²SCAN+rVV10 single point, with a search for lower states, in our DFT code, 5 runs (54 to 55 atoms): 136 to 200 s each on 8 vCPUs (AMD EPYC, AMD EPYC 9755).", "r²SCAN+rVV10 single point of a reference in our DFT code (2 atoms): 7 s on 8 vCPUs (AMD EPYC).", "G₀W₀ of the host in our DFT code (6 atoms): 19 s on 16 vCPUs (AMD EPYC).", "G₀W₀ of a doped supercell in our DFT code, 2 runs (55 atoms): 111 to 219 s each on 16 vCPUs (AMD EPYC, AMD EPYC 9755)."]}